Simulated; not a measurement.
{"formula": "Cs2Tl2Sb", "space_group": "C2/c", "property": "plasma frequency and Fermi velocity", "method": {"name": "r²SCAN+rVV10", "program": "The DFT code and BoltzTraP2 26.3.1", "known_error": "In our tests on 28 metals, its plasma frequencies missed the measured ones by 13% in the median and were mostly too high, most of all in the magnets Fe and FeSn, at 1.7 and 2.6 times the measured."}, "notes": ["BoltzTraP2 interpolated the bands from 379 irreducible k-points. The sums over the Fermi surface are at 300 K, without spin–orbit coupling. The plasma frequency is Drude's, unscreened. All electrons are taken to have one mean free path λ, which isn't calculated. Correlations that make electrons heavier are left out.", "These are the figures of the magnetic order that is given, and can change much with that order.", "The remaining notes are on the crystal's structure and ground state.", "r²SCAN+rVV10 can give a metal moments that are too large, or that the real one lacks, and can choose the wrong order."], "caution": "Some of these results are doubtful; see the notes after them.", "values": {"plasma_frequency_eV": 0.27, "rms_fermi_velocity_1e5_m_per_s": 1.57, "resistivity_times_mean_free_path_1e-16_ohm_m2": null, "lowest_plasma_frequency_eV": 0.19, "highest_plasma_frequency_eV": 0.34, "resistivity_times_mean_free_path_along_best_axis_1e-16_ohm_m2": 787, "resistivity_times_mean_free_path_along_worst_axis_1e-16_ohm_m2": null}, "structure": {"cell": {"a": 13.156, "b": 8.081, "c": 8.385, "beta": 109.52}, "sites": [["Cs", "8f", 0.1738, 0.0649, 0.1454], ["Tl", "8f", 0.0865, 0.3699, 0.4409], ["Sb", "4e", 0, 0.6953, 0.25]], "relaxed_in": "r²SCAN+rVV10", "starting_structure": "a calculated one from the Alexandria database"}, "ground_state": {"method": "r²SCAN+rVV10", "program": "dft", "energy_above_hull_meV_per_atom": 33, "magnetic_order": "antiferromagnetic"}, "notes_on_the_results": {"notes": ["The plasma frequency is 0.34 eV at 10° from [10−1], 0.25 at 16° from [101] and 0.19 along b, with a root mean square of 0.27. On their own k-mesh, these sums have 0.047 states per eV and atom at the Fermi level.", "The resistivity times λ is 787 × 10⁻¹⁶ Ω m² at 3° from [10−1], 1200 at 23° from [101] and 2000 along b, with a harmonic mean of 1200. A product of over 999 isn't given as a value, since it is only rough, and the k-mesh's noise can make it far too low.", "A plasma frequency under 0.2 eV may be mostly the k-mesh's noise.", "In this method it has few carriers, whose number rests on a slight overlap of the bands, so these figures are only rough.", "The remaining notes are on the crystal's structure and ground state.", "The ground state's bands, in r²SCAN+rVV10, touch or overlap only slightly, and that functional can close a real gap.", "Spin–orbit coupling takes the ground state's density of states at the Fermi level from 0.07 to 0.17 per eV per atom."]}, "run_times": {"this_property": ["r²SCAN+rVV10 single point with band energies, 5 runs (10 atoms, 245 k-points, spin-polarised): from 64 s (bands at 152 k-points) to 3.9 min (bands at 320 k-points) on 16 vCPUs (Intel Xeon), summing to 12 min.", "BoltzTraP2, band interpolation and Boltzmann transport, 3 runs (10 atoms, 8 bands): from 3 s (55 irreducible k-points) to 5 s (379 irreducible k-points) on 4 vCPUs (AMD EPYC), summing to 12 s.", "Together these used 3.2 vCPU-hours."]}}